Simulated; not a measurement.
{"formula": "VMn2B4", "space_group": "Immm", "property": "orbital make-up of the electronic states", "method": {"name": "r²SCAN, with Löwdin's projections of the states", "program": "our DFT code", "known_error": "In our tests on 61 crystals, our DFT code and VASP agreed within 0.05 eV on a centre and 1 point on a share nine times in ten, but another choice of orbitals often changes a share by 10 to 60% of itself, and typically moves a centre by 0.1 eV, or by 0.3 for an early metal's d and 0.7 for a metal's p."}, "notes": ["Our DFT code projects the states on free atoms' orbitals, made orthogonal by Löwdin's method, and our own script averages over energy, so counts and shares are approximate.", "A shell's centre is the mean energy of the middle 80% of its filled states, over all its element's atoms, and its marks are the means around their 10% and 90% points. Its count includes its share of the bonds, so a formally empty shell has one too.", "Energies are from the Fermi level, and states are counted down to −12 eV, or −17 for V 3d and B 2p. A shell may have gaps between its marks, so its centre is a mean and needn't be a level. Weight in a distant band can pull a mark far out, and the centre too.", "Densities of states are of both spins, and are converged to about 5%, except beside narrow peaks and in dips. Those at the Fermi level are averaged over about 0.1 eV, so beside a steep edge they take in its tail.", "The rest of the states lies in shells that aren't named, such as most elements' outer s, or in no orbital, as between the atoms. Most metals' empty p shells aren't projected on, so their neighbours' counts and shares take in part of that weight.", "The remaining notes are on the crystal's structure and ground state.", "r²SCAN can give a metal moments that are too large, or that the real one lacks, and can choose the wrong order."], "values": {"filled_shells": {"V 3d": {"electrons_per_atom": 3.9, "centre_eV": -3.2, "lower_mark_eV": -7.9, "upper_mark_eV": -0.6}, "Mn 3d": {"electrons_per_atom": 5.8, "centre_eV": -2.76, "lower_mark_eV": -5.6, "upper_mark_eV": -0.9}, "B 2p": {"electrons_per_atom": 2.6, "centre_eV": -5.62, "lower_mark_eV": -10.3, "upper_mark_eV": -2.6}}, "states_at_the_fermi_level_per_eV_per_atom": 0.25, "mean_states_per_eV_per_atom_in_ranges_from_the_fermi_level": {"−1.5 to 0 eV": 0.44, "−0.3 to 0 eV": 0.25, "0 to 0.3 eV": 0.28, "0 to 1.5 eV": 0.47}, "shares_at_the_fermi_level_percent": {"Mn 3d": 55, "V 3d": 30, "B 2p": 13, "the rest": 3}, "states_at_the_fermi_level_per_eV_per_atom_of_its_element": {"V 3d": 0.54, "Mn 3d": 0.48, "B 2p": 0.056}}, "structure": {"cell": {"a": 2.956, "b": 3.023, "c": 12.762}, "sites": [["V", "2a", 0, 0, 0], ["Mn", "4j", 0.5, 0, 0.1862], ["B", "4i", 0, 0, 0.4323], ["B", "4j", 0.5, 0, 0.3582]], "relaxed_in": "r²SCAN", "starting_structure": "a calculated one, made by putting other elements into a structure from the Materials Project or the Crystallography Open Database and relaxing it with the learned potential PET-OMat"}, "ground_state": {"method": "r²SCAN", "program": "our DFT code", "energy_above_hull_meV_per_atom": 0, "magnetic_order": "ferromagnetic"}, "notes_on_the_results": {"notes": ["Within 1.5 eV of the Fermi level the density of states, per eV and atom and averaged over about 0.1 eV, is highest (0.79) at the lower end of that range. Within 1.5 eV of the Fermi level it is lowest (0.25) at −0.10 eV."]}, "run_times": {"this_property": ["Our DFT code, r²SCAN single point with density of states (7 atoms, 12×12×12 k-mesh, 23×23×23 k-mesh for the density of states, spin-polarised): 64 s on 16 vCPUs (AMD EPYC)."]}}